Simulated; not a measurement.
{"formula": "Na3Sc2MoO6", "space_group": "C2/m", "property": "relaxed structure and formation energy", "method": {"name": "r²SCAN+U (U = 2.7 eV on Mo)", "program": "our DFT code", "known_error": "On oxides and halides with a U in our tests, it missed measured formation enthalpies by 0.03 eV per atom and volumes by 1% on average. Its competing phases and elements may have used any of our builds. Put on one zero, their energies agreed within 0.13 meV per atom in nine of ten, but about one magnetic run in fifty ended in another state."}, "notes": ["A learned potential took the relaxation's first steps, and DFT finished it. No distortion of lower symmetry was looked for, except any that an order of spins or orbitals brings, so the crystal may be unstable against one.", "The hull is built from a list of measured and predicted phases of these elements, in the same method. Most of those were relaxed by a learned potential and then loosely by DFT, which in a few left the potential's cell as it was.", "The energies of the metals with a U, and of O₂, F₂ and Cl₂, each have a shift that is fitted to measured formation enthalpies.", "A label such as Na1 counts that element's sites, in the structure's order.", "The formation energy is relative to bcc Na, hcp Sc (ferromagnetic in r²SCAN, unlike the real metal; the moments lower that metal by about 40 meV per Sc atom), Mo's fitted energy and O₂'s fitted energy.", "Our list of phases has no other structure of this formula, so none was compared.", "In r²SCAN+U, our DFT code puts Mo₂O₃, of which our lists have no measured sample, 0.2 eV per Mo below a mixture of Mo and MoO₂, with the metal at its fitted energy. VASP, whose U acts on other orbitals, puts it 0.1 eV above. So the energy of a reaction in which trivalent Mo changes its valence is unsure by a few tenths of an eV per Mo, which can bear on the energy above the hull. The U also works against Mo–Mo bonds, and removes the pairs of MoO₂'s measured structure.", "Its gap is called direct or indirect in the zone of the magnetic cell, which is twice as large as the crystal's primitive cell and folds its bands.", "The gap in r²SCAN+U may be too narrow, but a U on Mo or W can also open a gap in a crystal that is really a metal.", "r²SCAN+U can choose the wrong magnetic order, or give one to a crystal that really has none."], "values": {"formation_energy_eV_per_atom": -2.787, "energy_above_hull_meV_per_atom": 0, "band_gap_eV": 3.13, "gap_is_direct": true, "least_direct_gap_eV": 3.13, "density_g_per_cm3": 4.16, "volume_Å3_per_atom": 11.66, "magnetic_order": "antiferromagnetic", "kind_of_order_is_decided_in_this_method": true, "net_moment_μB_per_formula_unit": 0.0, "dimensions_of_bonding": 3, "is_polar": false, "nearest_neighbours_Å": {"Sc–O": 2.13, "Mo–O": 2.16, "Na–O": 2.39}, "neighbours": {"Na1": "6 O (2 at 2.39 and 4 at 2.42 Å) [NaO₆ octahedron, angles 81 to 99°]", "Na2": "6 O (2 at 2.40, 2 at 2.41 and 2 at 2.42 Å) [NaO₆ octahedron, angles 81 to 99°]", "Sc": "6 O at 2.13 Å [ScO₆ octahedron, angles 84 to 95°]", "Mo": "6 O at 2.16 Å [MoO₆ octahedron, angles 84 to 96°]", "O1": "2 Sc at 2.13 Å, 1 Mo at 2.16 Å and 3 Na (1 at 2.39 and 2 at 2.41 Å)", "O2": "2 Sc at 2.13 Å, 1 Mo at 2.16 Å and 3 Na (1 at 2.40 and 2 at 2.42 Å)"}, "shortest_distances_of_other_pairs_Å": {"Na–Na": 3.13, "Sc–Sc": 3.16, "Sc–Mo": 3.16, "Na–Mo": 3.25, "Na–Sc": 3.26}, "lowest_mixture_of_other_formulas": [{"formula": "NaScO2", "space_group": "R-3m", "share_of_atoms": 0.667, "formation_energy_eV_per_atom": -3.188, "structure_is_from": "the Materials Project"}, {"formula": "NaMoO2", "space_group": "R-3m", "share_of_atoms": 0.333, "formation_energy_eV_per_atom": -1.982, "structure_is_from": "the Materials Project"}], "energy_above_that_mixture_meV_per_atom": 0}, "structure": {"cell": {"a": 5.473, "b": 9.48, "c": 5.694, "beta": 108.68}, "sites": [["Na", "2a", 0, 0, 0], ["Na", "4g", 0, 0.3347, 0], ["Sc", "4h", 0, 0.1668, 0.5], ["Mo", "2d", 0, 0.5, 0.5], ["O", "4i", 0.2308, 0, 0.7075], ["O", "8j", 0.2383, 0.3308, 0.7073]], "relaxed_in": "r²SCAN+U (U = 2.7 eV on Mo)", "before_relaxation": {"source": "a calculated one from the Alexandria database", "space_group": "C2/m", "cell": {"a": 5.536, "b": 9.589, "c": 5.787, "beta": 108.57}, "sites": [["Na", "2a", 0, 0, 0], ["Na", "4g", 0, 0.3343, 0], ["Sc", "4h", 0, 0.1667, 0.5], ["Mo", "2d", 0, 0.5, 0.5], ["O", "4i", 0.2289, 0, 0.7067], ["O", "8j", 0.2385, 0.3301, 0.7063]]}}, "notes_on_the_results": {"notes": ["Through its 6 O, each Na shares edges with 6 Na, 4 Sc and 2 Mo, and corners with 4 Sc and 2 Mo. Through its 6 O, Sc shares edges with 6 Na, 3 Sc and 3 Mo, and corners with 6 Na. Through its 6 O, Mo shares edges with 6 Na and 6 Sc, and corners with 6 Na.", "Occupations of the d shells' natural orbitals, out of 1 for each spin, with U = 2.7 eV on Mo: Mo, majority 0.98 × 3, 0.30 × 2 and minority 0.26 × 2, 0.12 × 2, 0.11."]}, "run_times": {"relaxation_and_ground_state": ["The learned potential PET-MAD, first guess at the structure, which DFT may not use (12 atoms): 16 s on 4 vCPUs (Intel Xeon).", "Our DFT code, r²SCAN+U single point, 9 runs: from 12 s (12 atoms, 48 k-points, spin-polarised, light settings) to 40 s (24 atoms, 32 k-points, spin-polarised, light settings) on 4 vCPUs (Intel Xeon), summing to 3.4 min.", "Our DFT code, r²SCAN+U single point, 5 runs (spin-polarised): from 11 s (12 atoms, 256 k-points) to 30 s (24 atoms, 147 k-points) on 16 vCPUs (Intel Xeon), summing to 84 s.", "Our DFT code, r²SCAN+U relaxation (12 atoms, 80 k-points, spin-polarised, 6 steps): 16 s on 16 vCPUs (Intel Xeon).", "Our DFT code, r²SCAN+U single point with band energies, 2 runs (24 atoms, 147 k-points, spin-polarised): 25 s (bands at 44 k-points) and 40 s (bands at 74 k-points) on 16 vCPUs (Intel Xeon).", "Together these used 59 vCPU-minutes."]}}